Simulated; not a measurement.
{"formula": "LaYRh2", "space_group": "Amm2", "property": "plasma frequency and Fermi velocity", "method": {"name": "r²SCAN", "program": "The DFT code and BoltzTraP2 26.3.1", "known_error": "In our tests on 28 metals, its plasma frequencies missed the measured ones by 13% in the median and were mostly too high, most of all in the magnets Fe and FeSn, at 1.7 and 2.6 times the measured."}, "notes": ["BoltzTraP2 interpolated the bands from 2508 irreducible k-points. The sums over the Fermi surface are at 300 K, without spin–orbit coupling. The plasma frequency is Drude's, unscreened. All electrons are taken to have one mean free path λ, which isn't calculated. Correlations that make electrons heavier are left out."], "structure": {"cell": {"a": 4.176, "b": 3.902, "c": 10.94}, "sites": [["La", "2a", 0, 0, 0], ["Y", "2b", 0.5, 0, 0.2816], ["Rh", "2a", 0, 0, 0.7328], ["Rh", "2b", 0.5, 0, 0.5602]], "relaxed_in": "r²SCAN", "starting_structure": "a calculated one from the Alexandria database"}, "values": {"plasma_frequency_eV": 2.54, "rms_fermi_velocity_1e5_m_per_s": 4.68, "resistivity_times_mean_free_path_1e-16_ohm_m2": 37.8, "lowest_plasma_frequency_eV": 2.05, "highest_plasma_frequency_eV": 3.17, "resistivity_times_mean_free_path_along_best_axis_1e-16_ohm_m2": 27.0, "resistivity_times_mean_free_path_along_worst_axis_1e-16_ohm_m2": 54.4}, "ground_state": {"method": "r²SCAN", "program": "dft", "energy_above_hull_meV_per_atom": 67, "magnetic_order": "none"}, "notes_on_the_results": {"notes": ["The plasma frequency is 3.17 eV along a, 2.27 along b and 2.05 along c, with a root mean square of 2.54. On their own k-mesh, these sums have 0.25 states per eV and atom at the Fermi level.", "The resistivity times λ is 27.0 × 10⁻¹⁶ Ω m² along a, 41.8 along b and 54.4 along c, with a harmonic mean of 37.8."]}, "run_times": {"this_property": ["r²SCAN single point with band energies, 5 runs (4 atoms, 480 k-points): from 16 s (bands at 156 k-points) to 21 s (bands at 320 k-points) on 4 vCPUs (AMD EPYC), summing to 93 s.", "r²SCAN single point with band energies, 3 runs (4 atoms, 480 k-points): from 12 s (bands at 968 k-points) to 18 s (bands at 1,254 k-points) on 16 vCPUs (AMD EPYC), summing to 44 s.", "BoltzTraP2, band interpolation and Boltzmann transport, 4 runs (4 atoms, 3 bands): from 4 s (156 irreducible k-points) to 40 s (2,508 irreducible k-points) on 4 vCPUs (AMD EPYC), summing to 57 s.", "Together these used 22 vCPU-minutes."]}}